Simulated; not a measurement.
{"formula": "RbCmCl4", "space_group": "P-1", "property": "band gap", "method": {"name": "HSE06, without phonons or spin–orbit coupling, but for the values that name the coupling", "program": "dft", "known_error": "We have no test on such magnets, and in our tests on four magnetic dioxides of actinides HSE06 missed the measured gap by 0.3 eV on average."}, "notes": ["That is with the moments along c, and is only an estimate, since a magnet's band edges may be other states in the two methods.", "Coordinates of k are in the reciprocal axes of the conventional cell.", "The remaining notes are on the crystal's structure and ground state.", "Rough estimates, from structures that learned potentials relaxed, put some other structures of this formula higher, and DFT didn't calculate them.", "Nearly all the compounds of Cm from which the hull is built are copies of like elements' compounds, so a missing competing phase is likelier than usual.", "r²SCAN+rVV10 can choose the wrong magnetic order, or give one to a crystal that really has none."], "values": {"band_gap_eV": 5.91, "gap_type": "indirect", "valence_top_at": "Γ", "conduction_bottom_at": "zone-boundary point k = (0.5, 0, 0)", "least_direct_gap_eV": 5.97, "least_direct_gap_at": "zone-boundary point k = (0.5, 0, 0)", "band_gap_with_spin_orbit_eV": 5.44}, "structure": {"cell": {"a": 6.454, "b": 6.811, "c": 8.01, "alpha": 90, "beta": 93.73, "gamma": 98.89}, "sites": [["Rb", "2i", 0.2268, 0.2791, 0.0426], ["Cm", "2i", 0.1987, 0.7931, 0.4432], ["Cl", "2i", 0.0916, -0.0007, 0.7159], ["Cl", "2i", 0.1096, 0.5094, 0.6919], ["Cl", "2i", 0.3275, 0.764, 0.1325], ["Cl", "2i", 0.4076, 0.2047, 0.4172]], "relaxed_in": "r²SCAN+rVV10", "starting_structure": "a guess, made by putting other elements into another crystal's structure, with its cell estimated from like compounds, by learned potentials and a fit to DFT's volumes"}, "ground_state": {"method": "r²SCAN+rVV10", "program": "dft", "energy_above_hull_meV_per_atom": 22, "band_gap_eV": 4.13, "band_gap_with_spin_orbit_eV": 3.67, "magnetic_order": "antiferromagnetic"}, "notes_on_the_results": {"notes": ["The gap with spin–orbit coupling is HSE06's, less the 0.47 eV that the coupling takes from the gap in r²SCAN+rVV10 on this structure."]}, "run_times": {"this_property": ["HSE06 single point with band energies (12 atoms, 18 k-points, bands at 8 k-points, spin-polarised): 2.9 min on 16 vCPUs (AMD EPYC)."]}}